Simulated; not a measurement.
{"formula": "Pb3SnTe4", "space_group": "P4/mmm", "property": "surface energy and band edges", "of": {"face": "(0 0 1)", "terminations": ["PbTe, with PbTe at 3.25 Å and SnTe at 6.45 Å beneath it as cut", "PbTe, with SnTe at 3.20 Å beneath it as cut"]}, "method": {"name": "r²SCAN+rVV10 on a slab, with HSE06 for the band edges that are marked so", "program": "dft", "known_error": "In our tests on ten faces, ionisation energies were on average 0.4 eV off in HSE06 and 0.8 in r²SCAN, and up to 1.1 and 1.7 too low (MgO), and seven faces' affinities 0.3 and 0.4 eV off on average, and up to 0.9 and 1.2; the surface energy is untested."}, "notes": ["The cut breaks 9.6 Pb–Te (3.24 to 3.27 Å) bonds per nm², for the two new faces together.", "The slab's two sides differ, so its energy and stress are their means, and any pair of numbers is in the order of the terminations.", "The slab is bare and stoichiometric. A learned potential (PET-OMat) chose its cut and starting positions, from which r²SCAN+rVV10 relaxed it, with its middle held. A reconstruction may have been missed.", "The remaining notes are on the crystal's structure and ground state.", "Without spin–orbit coupling, the gap in r²SCAN+rVV10 of a compound of Pb, Bi or Po can be far wider than the real one, as it is in PbTe and Bi₂Te₃.", "With spin–orbit coupling a gap in r²SCAN+rVV10 is usually too narrow, so it needn't be nearer the real one than the gap without."], "caution": "Some of these results are doubtful; see the notes after them.", "values": {"mean_surface_energy_J_per_m2": 0.34, "ionisation_energy_eV": [4.25, 4.01], "electron_affinity_eV": [3.74, 3.5], "ionisation_energy_hse06_eV": [4.32, 4.08], "electron_affinity_hse06_eV": [3.67, 3.43], "mean_tensile_surface_stress_averaged_over_directions_N_per_m": 0.1, "outer_atoms_move_out_from_slab_middle_A": [{"Pb": -0.17, "Te": 0.03}, {"Te": -0.01, "Pb": -0.12}]}, "structure": {"cell": {"a": 4.563, "c": 12.904}, "sites": [["Pb", "1a", 0, 0, 0], ["Pb", "2h", 0.5, 0.5, 0.2508], ["Sn", "1b", 0, 0, 0.5], ["Te", "1c", 0.5, 0.5, 0], ["Te", "1d", 0.5, 0.5, 0.5], ["Te", "2g", 0, 0, 0.2534]], "relaxed_in": "r²SCAN+rVV10", "starting_structure": "a calculated one from the Materials Project", "slab": {"atoms": 16, "thickness_A": 25.8, "surface_cell": {"a": 4.56, "b": 4.56, "gamma": 90.0}}}, "ground_state": {"method": "r²SCAN+rVV10", "program": "dft", "energy_above_hull_meV_per_atom": 5, "magnetic_order": "none"}, "notes_on_the_results": {"notes": ["The values leave out spin–orbit coupling, which takes the crystal's gap from 0.51 to 0.00 eV, and can move both band edges. If it inverts the bands, the real face may have states that cross the gap.", "Another cut of this face gives 0.34 J/m², as the mean of its two sides."]}, "run_times": {"this_property": ["The learned potential PET-OMat, first guess at the structure, which DFT may not use (8 atoms): 9 s on 4 vCPUs (Intel Xeon).", "The learned potential PET-OMat, screening and relaxations of candidate slabs, 3 runs (at most 128 atoms): from 29 s (1 face) to 3.4 min (14 faces) on 16 vCPUs, summing to 5.0 min.", "r²SCAN+rVV10 relaxation in a fixed cell, 2 runs (8 k-points, cell with vacuum): 4 s (32 atoms, 4 steps) and 5 s (48 atoms, 6 steps) on one H100 GPU.", "r²SCAN+rVV10 relaxation in a fixed cell, 5 runs (cell with vacuum): from 9 s (8 atoms, 25 k-points, 4 steps) to 66 s (16 atoms, 15 k-points, 7 steps) on 4 vCPUs, summing to 2.5 min.", "r²SCAN+rVV10 relaxation in a fixed cell, 6 runs (cell with vacuum): from 49 s (32 atoms, 8 k-points, 6 steps) to 2.7 min (96 atoms, 4 k-points, 5 steps) on 16 vCPUs (AMD EPYC), summing to 9.1 min.", "r²SCAN+rVV10 single point, 15 runs: from 6 s (8 atoms, 147 k-points) to 48 s (16 atoms, 110 k-points) on 4 vCPUs, summing to 6.0 min.", "r²SCAN+rVV10 single point, 4 runs (cell with vacuum): from 3 s (16 atoms, 49 k-points) to 5 s (48 atoms, 15 k-points) on one H100 GPU, summing to 17 s.", "r²SCAN+rVV10 single point, 9 runs (cell with vacuum): from 19 s (32 atoms, 6 k-points) to 2.6 min (96 atoms, 10 k-points) on 16 vCPUs (AMD EPYC), summing to 9.0 min.", "r²SCAN+rVV10 single point with band energies, 6 runs (cell with vacuum): from 13 s (16 atoms, 49 k-points, bands at 17 k-points) to 4.3 min (96 atoms, 10 k-points, bands at 10 k-points) on 16 vCPUs (AMD EPYC), summing to 12 min.", "r²SCAN+rVV10 single point with band energies, 2 runs (8 atoms, bands at 1 k-point): 6 s (147 k-points) and 7 s (72 k-points) on 4 vCPUs (Intel Xeon 6975P-C).", "HSE06 single point with band energies (8 atoms, 72 k-points, bands at 1 k-point): 33 s on 16 vCPUs (Intel Xeon).", "HSE06 single point, 5 runs (cell with vacuum): from 28 s (8 atoms, 16 k-points) to 43 min (32 atoms, 6 k-points) on 16 vCPUs (AMD EPYC), summing to 1.7 h.", "HSE06 single point (64 atoms, 3 k-points, cell with vacuum): 2.0 h on 32 vCPUs (Intel Xeon).", "Together these used 99 vCPU-hours and 26 s of an H100.", "These runs were for 7 cuts of its faces together."]}}